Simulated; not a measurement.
{"formula": "Zr6IrC4", "space_group": "Cmcm", "property": "Mössbauer parameters", "of": {"nucleus": "193Ir"}, "method": {"name": "r²SCAN", "program": "dft", "known_error": "These runs use's own PAW data, which differ from the ground state's."}, "notes": ["Spin–orbit coupling is left out, which can move the gradients at and beside Ir. In our tests it moved some heavy elements' by next to nothing, and Bi's in Bi₂Se₃ by over half."], "values": {"sites": {"Ir": {"isomer_shift_mm_per_s": 2.68, "quadrupole_splitting_mm_per_s": -5.17, "Vzz_1e21_V_per_m2": -31.7, "asymmetry": 0.59, "Vzz_axis": "along c"}}}, "structure": {"cell": {"a": 3.36, "b": 11.187, "c": 17.704}, "sites": [["Zr", "4a", 0, 0, 0], ["Zr", "4c", 0, 0.1584, 0.25], ["Zr", "8f", 0, 0.2765, 0.5784], ["Zr", "8f", 0, 0.4563, 0.1515], ["Ir", "4c", 0, 0.8377, 0.25], ["C", "8f", 0, 0.0906, 0.1217], ["C", "8f", 0, 0.3612, 0.0393]], "relaxed_in": "r²SCAN", "starting_structure": "a calculated one from the Alexandria database"}, "ground_state": {"method": "r²SCAN", "program": "dft", "energy_above_hull_meV_per_atom": 13, "magnetic_order": "none"}, "notes_on_the_results": {"notes": ["The parameters are for atoms at rest. Velocities are for the γ ray of 73 keV. The splitting has the sign of eQVzz, for the ground level's tabulated quadrupole moment Q of +751 mb (Stone, IAEA, INDC(NDS)-0833, 2021).", "By Löwdin's projections in the DFT code, Ir's d orbitals hold 8.00 electrons, and dxy + dx²−y² − (dxz + dyz)/2 − dz² is −0.05, with z along the axis of Vzz. These counts move charge from anions to cations, so they compare only between sites with like neighbours, and to about 0.03 electron. A positive imbalance makes Vzz more positive, but uneven p orbitals, which aren't counted, often outweigh it.", "The isomer shift is against Ir metal, from the density at the nucleus by a straight line that is fitted to the measured shifts of 7 sites. So few sites make the known error itself unsure, and five of them are complex ions, which we calculated in salts of our own choice."]}, "run_times": {"this_property": ["r²SCAN single point with electric field gradients (22 atoms, 588 k-points): 6.4 min on 4 vCPUs (Intel Xeon).", "r²SCAN single point with electric field gradients on a coarser k-mesh as a check (22 atoms, 300 k-points): 53 s on 4 vCPUs (Intel Xeon).", "r²SCAN single point (22 atoms, 300 k-points): 33 s on 16 vCPUs (AMD EPYC).", "Together these used 38 vCPU-minutes."]}}